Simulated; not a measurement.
{"formula": "ErCo4B", "space_group": "P6/mmm", "property": "electric field gradients and quadrupole couplings", "method": {"name": "r²SCAN", "program": "our DFT code", "known_error": "In our tests on 74 crystals, none a known magnet or with a U, 83 quadrupole couplings lay typically 10% from the measured ones, but small ones can be far off, and in four salts with nearly degenerate d orbitals Fe's Mössbauer splittings were mostly 1.6 to 3 times too large."}, "notes": ["The gradients are for atoms at rest. Vzz is the tensor's principal value of largest size. A coupling is the size of eQVzz/h, for the isotope's tabulated quadrupole moment Q (Stone, IAEA, INDC(NDS)-0833, 2021). A site's number counts its element's sites in the structure's order.", "In our tests on five metals of lanthanides with 4f in the core, each relaxed in both codes, our DFT code's and VASP's gradients at atoms other than the lanthanide and Pt differed by up to a quarter, and small ones and their asymmetries by more.", "Any hyperfine field from the 4f moments of Er is left out.", "The remaining notes are on the crystal's structure and ground state.", "Er is calculated as trivalent, with its 4f electrons held in the core, so their moment and levels are left out. Its PAW file is pslibrary's, regenerated with an added f projector that was set by agreement with VASP.", "r²SCAN puts the magnetic metals Cr, Fe and Co too low in energy beside many of their compounds, so one that has been made can seem unstable, most of all where that element is among its competing phases.", "r²SCAN can give a metal moments that are too large, or that the real one lacks, and can choose the wrong order."], "caution": "Some of these results are doubtful; see the notes after them.", "values": {"sites": {"Er1": {"Vzz_1e21_V_per_m2": null}, "Er2": {"Vzz_1e21_V_per_m2": null}, "Co1": {"Vzz_1e21_V_per_m2": 3.22, "asymmetry": 0.91, "isotope": "59Co", "quadrupole_coupling_size_MHz": 32.7, "highest_NQR_line_MHz": 6.37}, "Co2": {"Vzz_1e21_V_per_m2": -2.11, "asymmetry": 0.37, "isotope": "59Co", "quadrupole_coupling_size_MHz": 21.4, "highest_NQR_line_MHz": 4.52}, "B": {"Vzz_1e21_V_per_m2": -0.53, "asymmetry": 0.42, "Vzz_axis": "along c", "isotope": "11B", "quadrupole_coupling_size_MHz": 0.521, "highest_NQR_line_MHz": 0.268}}}, "structure": {"cell": {"a": 4.982, "c": 6.748}, "sites": [["Er", "1a", 0, 0, 0], ["Er", "1b", 0, 0, 0.5], ["Co", "2c", "1/3", "2/3", 0], ["Co", "6i", 0.5, 0, 0.2857], ["B", "2d", "1/3", "2/3", 0.5]], "relaxed_in": "r²SCAN", "starting_structure": "a calculated one from the Materials Project"}, "ground_state": {"method": "r²SCAN", "program": "our DFT code", "energy_above_hull_meV_per_atom": 46, "magnetic_order_without_4f_moments": "ferromagnetic", "kind_of_order_is_decided_in_this_method": false}, "repeats": [{"of": "a calculation of field gradients", "report": ["Where the record gives no value, any figure that this repeat has for it isn't a value either.", "Electric field gradients at B, by VASP in r²SCAN, for the crystal at rest. Vzz is the tensor's principal value of largest size, in 10²¹ V/m², and η its asymmetry. C_Q is the size of eQVzz/h, for ¹¹B, which has spin 3/2 and Q = +40.59 mb. Every atom is held where it was in our DFT code's calculation of the field gradients.", "B: Vzz = −0.65 along c and η = 0.39, so ¹¹B has C_Q = 0.638 MHz and its NQR line at 0.327 MHz.", "Vzz at other sites: Er1 +9.73, Er2 +10.9, Co1 +3.22 (with η = 0.96, so of unsure sign), Co2 −1.97 to −0.92. Vzz at Er is unsure, since the 4f electrons are frozen as a round shell, which leaves out their own gradient.", "In our tests in r²SCAN, gradients of under 10²¹ V/m² differed between the two codes by 0.09 × 10²¹ or more at one site in ten.", "The f projector that our DFT code uses for Er was set by agreement with VASP, so the two codes aren't wholly independent here.", "The number of sites follows from the structure, which the repeat holds, so it isn't checked."]}], "notes_on_the_results": {"notes": ["In 10²¹ V/m², Vzz comes out as +12.1 (asymmetry 0.26) at Er1 and +12.7 (asymmetry 0.32) at Er2. That isn't given as a value, since the 4f electrons are frozen as a round shell, which leaves out their own gradient.", "By Löwdin's projections, B's p orbital along the axis of Vzz holds 1.01 electrons, and the two across it 0.91 each on average. These counts move charge from anions to cations, so they compare only between sites with like neighbours, and to about 0.03 electron. In our tests an imbalance of under 0.2 electron followed the gradient poorly.", "At Co1 and Co2, a coarser mesh of k-points may change the gradient by up to a quarter, or by 0.04 × 10²¹ V/m² where it is small.", "The gradients are those of the magnetic state, whose order, uneven filling of the orbitals or slight distortion can give a site a gradient or an asymmetry that the structure's symmetry forbids. Where it makes a site's atoms differ, the largest is given. Vzz runs from −2.11 to −0.84 at Co2. An NQR line leaves out the hyperfine field of that order, which would split it.", "Where the asymmetry is near 1, Vzz's sign and axis say little.", "The remaining notes are on the crystal's structure and ground state.", "The magnetic order is undecided, since no other order was obtained on this structure.", "A distortion to a lower symmetry strains the crystal by up to 1.3% and shifts atoms by up to 0.03 Å, which is averaged out in the structure that is given."]}, "run_times": {"this_property": ["Our DFT code, r²SCAN single point with electric field gradients, 2 runs (12 atoms, spin-polarised): 37 s (600 k-points) and 73 s (1,280 k-points) on 16 vCPUs (AMD EPYC).", "Our DFT code, r²SCAN single point (12 atoms, 800 k-points, spin-polarised): 79 s on 16 vCPUs (AMD EPYC).", "Together these used 50 vCPU-minutes."]}}